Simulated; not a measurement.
{"formula": "Nb2V3Si4", "space_group": "P2_1/c", "property": "Bader charges", "method": {"name": "r²SCAN, with Bader's analysis of the density", "program": "our DFT code", "known_error": "In our tests on over 100 crystals, our DFT code's and VASP's mean charges of an element differed by 0.01 e in the median, and by about 0.3 e at most, in perchlorates, where our DFT code's match a calculation with all the electrons."}, "notes": ["Sites are numbered by element in the order of the structure's list, and are given only where an element's atoms differ by 0.05 e or more.", "A Bader charge is not an oxidation state: in a salt it's usually smaller, and in an alloy it also counts how the atoms share the space.", "Our own script averages the atoms' charges, and gives any maximum of the density on a bond between two like atoms of a non-metal or metalloid to those atoms.", "Electrons between the atoms, as in an electride, count as an atom's unless the density has a maximum there."], "caution": "The crystal's structure or ground state is in some doubt; see the notes after the results.", "structure": {"cell": {"a": 6.459, "b": 6.471, "c": 6.372, "beta": 109.54}, "sites": [["Nb", "4e", 0.3098, 0.1706, 0.44], ["V", "2a", 0, 0, 0], ["V", "4e", 0.2479, 0.6724, 0.2539], ["Si", "4e", 0.005, 0.1295, 0.6318], ["Si", "4e", 0.4234, 0.5407, 0.6458]], "relaxed_in": "r²SCAN", "starting_structure": "a calculated one from the Alexandria database"}, "values": {"mean_charges_e": {"Nb": 0.99, "V": 0.83, "Si": -1.12}, "charges_of_unlike_sites_e": {"V1": 0.89, "V2": 0.81}, "mean_basin_volumes_Å3": {"Nb": 14.4, "V": 10.3, "Si": 16.5}}, "ground_state": {"method": "r²SCAN", "program": "our DFT code", "energy_above_hull_meV_per_atom": 0, "magnetic_order": "antiferromagnetic", "kind_of_order_is_decided_in_this_method": false}, "notes_on_the_results": {"notes": ["The remaining notes are on the crystal's structure and ground state.", "The magnetic order is undecided, since the lowest states are too close to rank with confidence. Only some starts reach its moments, and DFT often gives such a metal moments that the real one lacks, so this one's may not be real."]}, "run_times": {"this_property": ["Our DFT code, r²SCAN single point with Bader charges (36 atoms, 192 k-points, spin-polarised): 3.6 min on 16 vCPUs (AMD EPYC)."]}}